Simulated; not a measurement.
{"formula": "SmMgIn", "space_group": "P-62m", "property": "Bader charges", "method": {"name": "r²SCAN, with Bader's analysis of the density", "program": "our DFT code", "known_error": "In our tests on ten compounds of lanthanides with 4f in the core, our DFT code's charge on the lanthanide was 0.03 to 0.08 e higher than VASP's, and no other element's differed by more."}, "notes": ["Sites are numbered by element in the order of the structure's list, and are given only where an element's atoms differ by 0.05 e or more.", "A Bader charge is not an oxidation state: in a salt it's usually smaller, and in an alloy it also counts how the atoms share the space.", "Our own script averages the atoms' charges, and gives any maximum of the density on a bond between two like atoms of a non-metal or metalloid to those atoms.", "Electrons between the atoms, as in an electride, count as an atom's unless the density has a maximum there.", "The remaining notes are on the crystal's structure and ground state.", "Sm is calculated as trivalent, with its 4f electrons held in the core, so their moment and levels are left out. Its PAW file is pslibrary's, regenerated with an added f projector that was set by agreement with VASP."], "caution": "The crystal's structure or ground state is in some doubt; see the notes after the results.", "values": {"mean_charges_e": {"Sm": 1.31, "Mg": 1.32, "In": -2.63}, "charges_of_unlike_sites_e": {"In1": -2.95, "In2": -2.47}, "mean_basin_volumes_Å3": {"Sm": 23.1, "Mg": 9.2, "In": 46.8}}, "structure": {"cell": {"a": 7.62, "c": 4.721}, "sites": [["Sm", "3f", 0.4319, 0, 0], ["Mg", "3g", 0.7588, 0, 0.5], ["In", "1a", 0, 0, 0], ["In", "2d", "1/3", "2/3", 0.5]], "relaxed_in": "r²SCAN", "starting_structure": "a measured one from the Crystallography Open Database"}, "ground_state": {"method": "r²SCAN", "program": "our DFT code", "energy_above_hull_meV_per_atom": 0, "magnetic_order_without_4f_moments": "none"}, "notes_on_the_results": {"notes": ["The remaining notes are on the crystal's structure and ground state.", "Learned potentials relaxed some other structures of this formula and put them higher, and DFT didn't calculate them, so one may still be lower."]}, "run_times": {"this_property": ["Our DFT code, r²SCAN single point with Bader charges (9 atoms, 539 k-points): 39 s on 4 vCPUs (AMD EPYC)."]}}